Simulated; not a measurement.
{"formula": "Rh3Ir2Pd", "space_group": "P4/mmm", "property": "relaxed structure and formation energy", "method": {"name": "r²SCAN", "program": "our DFT code", "known_error": "On alloys and other crystals with few anions or none in our tests, it missed measured formation enthalpies by 0.05 eV per atom and volumes by 1.5% on average. Its competing phases and elements may have used any of our builds. Put on one zero, their energies agreed within 0.13 meV per atom in nine of ten, but about one magnetic run in fifty ended in another state."}, "notes": ["A learned potential took the relaxation's first steps, and DFT finished it. No distortion of lower symmetry was looked for, except any that an order of spins or orbitals brings, so the crystal may be unstable against one.", "The values with spin–orbit coupling rest on a further run, with no atom moved. All the others leave it out. In our tests on six compounds, our DFT code and VASP differed by 0.01 eV per atom on average in the coupling's effect on the formation energy.", "The hull is built from a list of measured and predicted phases of these elements, in the same method. Most of those were relaxed by a learned potential and then loosely by DFT, which in a few left the potential's cell as it was.", "In our tests the cohesive energies of 22 transition metals missed by 0.4 eV per atom on average, and a compound carries its elements' errors in proportion.", "The states at the Fermi level are averaged over about 0.1 eV.", "A label such as Rh1 counts that element's sites, in the structure's order.", "The formation energy is relative to fcc Rh, fcc Ir and fcc Pd (ferromagnetic in r²SCAN, unlike the real metal; the moments lower that metal by about 10 meV per Pd atom).", "Our list of phases has no other structure of this formula, so none was compared."], "structure": {"cell": {"a": 2.707, "c": 11.53}, "sites": [["Rh", "1a", 0, 0, 0], ["Rh", "2g", 0, 0, 0.3265], ["Ir", "2h", 0.5, 0.5, 0.1671], ["Pd", "1d", 0.5, 0.5, 0.5]], "relaxed_in": "r²SCAN", "before_relaxation": {"source": "a calculated one from the Alexandria database", "space_group": "P4/mmm", "cell": {"a": 2.734, "c": 11.628}, "sites": [["Rh", "1a", 0, 0, 0], ["Rh", "2g", 0, 0, 0.3267], ["Ir", "2h", 0.5, 0.5, 0.1667], ["Pd", "1d", 0.5, 0.5, 0.5]]}}, "values": {"formation_energy_eV_per_atom": 0.009, "energy_above_hull_meV_per_atom": 31, "cohesive_energy_eV_per_atom": 5.77, "band_gap_eV": 0.0, "states_at_fermi_level_per_eV_per_atom": 1.23, "unenhanced_sommerfeld_coefficient_mJ_per_K2_per_mol_of_atoms": 2.9, "density_g_per_cm3": 15.71, "volume_Å3_per_atom": 14.08, "magnetic_order": "none", "formation_energy_with_spin_orbit_eV_per_atom": -0.002, "band_gap_with_spin_orbit_eV": 0.0, "states_at_fermi_level_with_spin_orbit_per_eV_per_atom": 1.21, "dimensions_of_bonding": 3, "is_polar": false, "nearest_neighbours_Å": {"Rh–Ir": 2.65, "Pd–Pd": 2.71, "Rh–Rh": 2.71}, "neighbours": {"Rh1": "4 Rh at 2.71 Å and 8 Ir at 2.72 Å [cuboctahedron]", "Rh2": "4 Ir at 2.65 Å, 4 Rh at 2.71 Å and 4 Pd at 2.77 Å [cuboctahedron]", "Ir": "8 Rh (4 at 2.65 and 4 at 2.72 Å) and 4 Ir at 2.71 Å [cuboctahedron]", "Pd": "4 Pd at 2.71 Å and 8 Rh at 2.77 Å [cuboctahedron]"}, "shortest_distances_of_other_pairs_Å": {"Ir–Pd": 3.84}, "lowest_mixture_of_other_formulas": [{"formula": "Rh2Ir", "space_group": "Immm", "share_of_atoms": 0.583, "formation_energy_eV_per_atom": -0.025, "structure_is_from": "Alexandria"}, {"formula": "Rh4Ir5", "space_group": "I4/mmm", "share_of_atoms": 0.25, "formation_energy_eV_per_atom": -0.028, "structure_is_from": "OQMD"}, {"formula": "Pd", "share_of_atoms": 0.167}], "energy_above_that_mixture_meV_per_atom": 31}, "notes_on_the_results": {"notes": ["No lower state came from starting with parallel or opposed spins."]}, "run_times": {"relaxation_and_ground_state": ["The learned potential PET-MAD, first guess at the structure, which DFT may not use (6 atoms): 13 s on 4 vCPUs (AMD EPYC).", "Our DFT code, r²SCAN single point, 21 runs: from 8 s (6 atoms, 507 k-points, light settings) to 29 s (12 atoms, 200 k-points, spin-polarised, light settings) on 4 vCPUs (AMD EPYC), summing to 4.9 min.", "Our DFT code, r²SCAN relaxation (6 atoms, 484 k-points, 5 steps): 13 s on 4 vCPUs (AMD EPYC).", "Our DFT code, r²SCAN single point with band energies (6 atoms, 512 k-points, bands at 241 k-points): 19 s on 4 vCPUs (AMD EPYC).", "Our DFT code, r²SCAN single point with density of states (6 atoms, 363 k-points, 2,904-point k-mesh for the density of states): 12 s on 4 vCPUs (AMD EPYC).", "Our DFT code, r²SCAN+SOC single point with density of states (6 atoms, 363 k-points, 2,904-point k-mesh for the density of states): 22 s on 16 vCPUs (AMD EPYC).", "Together these used 29 vCPU-minutes."]}}